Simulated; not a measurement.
{"formula": "Co2Ni3Pt3", "space_group": "Pmmm", "property": "magnetocrystalline anisotropy and orbital moments", "method": {"name": "r²SCAN with spin–orbit coupling, in the projected form, by second variation, summed by tetrahedra", "program": "dft", "known_error": "On 20 ferromagnetic metals in our tests, given their measured structures and orders, it had the measured easy direction for 16 and the anisotropy constant within a factor of two for 10, but another order can reverse its sign. r²SCAN has no unique form for spins that can tilt. On 60 random magnets with small cells, in the DFT code but with smearing, older PAW data and coarser k-meshes, the spin–orbit part in its multicollinear form, which we trust less, differed from the projected form's by a median of 21%, and had the other sign for 6. In the projected form, second variation came within 10% of self-consistent runs for 56 of the 58 of those that had both."}, "notes": ["The anisotropy field is 2K/M, the magnetic hardness is √(K/μ₀M²), and the bound on the energy product is for a coercivity as large as that field.", "With so heavy an element, second variation can be a third off a self-consistent result.", "The anisotropy is for 0 K, and includes the dipolar energy. We haven't tested the orbital moments against measurements.", "An element's sites are numbered as they come in the structure.", "The remaining notes are on the crystal's structure and ground state.", "r²SCAN puts the magnetic metals Cr, Fe and Co too low in energy beside many of their compounds, so one that has been made can seem unstable, most of all where that element is among its competing phases.", "r²SCAN can give a metal moments that are too large, or that the real one lacks, and can choose the wrong order."], "structure": {"cell": {"a": 3.62, "b": 3.742, "c": 7.49}, "sites": [["Co", "2q", 0, 0, 0.2408], ["Ni", "1b", 0.5, 0, 0], ["Ni", "1e", 0, 0.5, 0], ["Ni", "1g", 0, 0.5, 0.5], ["Pt", "1d", 0.5, 0, 0.5], ["Pt", "2t", 0.5, 0.5, 0.2399]], "relaxed_in": "r²SCAN", "starting_structure": "a calculated one from the Alexandria database"}, "values": {"anisotropy_constant_MJ_per_m3": 0.63, "anisotropy_energy_meV_per_magnetic_atom": 0.079, "easy_axis": "a", "hard_axis": "c", "direction_is_clear_of_the_k_point_error": true, "anisotropy_field_T": 1.7, "magnetic_hardness_parameter": 0.98, "bound_on_the_energy_product_kJ_per_m3": 164, "spin_magnetisation_T": 0.91, "orbital_moments_μB": {"spins along a": {"Co": 0.107, "Ni1": 0.035, "Ni2": 0.039, "Ni3": 0.02, "Pt1": 0.098, "Pt2": 0.109}, "spins along b": {"Co": 0.092, "Ni1": 0.03, "Ni2": 0.03, "Ni3": 0.032, "Pt1": 0.09, "Pt2": 0.111}}}, "ground_state": {"method": "r²SCAN", "program": "dft", "energy_above_hull_meV_per_atom": 16, "magnetic_order": "ferromagnetic"}, "notes_on_the_results": {"notes": ["Spin–orbit coupling is added to the collinear state by second variation. In r²SCAN the spin moments within atomic spheres are Co 2.16, Ni1 0.94, Ni2 0.98, Ni3 0.94, Pt1 0.42, Pt2 0.40 μB. The magnetic atoms are taken to be those of Co, Ni1, Ni2 and Ni3.", "The easiest direction is a. Spins along b cost 0.079 meV per magnetic atom more, and along c, the hardest, 0.174. The barrier between the first two is K = 0.63 MJ/m³, to within about 0.09 from the k-points and how they are summed.", "In meV per magnetic atom, the energy along b less that along a is made of +0.079 from spin–orbit coupling in second variation with smearing, +0.002 from removing the smearing and −0.001 from the dipolar fields between the atoms (without a sample's shape). Half the change in each element's spin–orbit energy is Co +0.046, Ni −0.044, Pt +0.101. That splits what two elements cause together equally between them, and would add up to the first part if second order were exact.", "Orbital moments are means over a site's atoms, projected on orthogonalised (Löwdin) atomic orbitals, in second variation, and positive where parallel to the atom's spin.", "The dipolar part is summed over the spin density of the run without spin–orbit coupling. It leaves out each atom's field on itself, taking an atom to be all the points that lie nearest to it.", "In its projected form, r²SCAN sees the spin density only along the direction that is being tested, so a tilt of the spins away from that direction has no exchange field.", "The finest k-mesh has 13,230 points. The directions' energies are summed on it by tetrahedra, which have no smearing but converge more slowly with the k-mesh. The density, the spin and orbital moments and the elements' shares have a Gaussian smearing of 0.1 eV. The PAW data and the cutoff, of 627 eV, are the defaults of the DFT code.", "The remaining notes are on the crystal's structure and ground state.", "Another structure of this formula, one from Alexandria in space group Immm, lies 5 meV per atom below the crystal."]}, "run_times": {"this_property": ["r²SCAN single point (8 atoms, 490 k-points, spin-polarised): 26 s on 8 vCPUs (Intel Xeon).", "NumPy and SciPy, dipolar sum over the spin density: 2 s on 8 vCPUs (Intel Xeon).", "r²SCAN single point with force-theorem magnetic anisotropy, continued from the converged state, 2 runs (8 atoms, 490 k-points, spin-polarised): 3.4 min (3,920-point k-mesh for the non-self-consistent bands) and 7.5 min (13,230-point k-mesh for the non-self-consistent bands) on 8 vCPUs (Intel Xeon).", "Together these used 91 vCPU-minutes."]}}